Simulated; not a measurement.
{"formula": "Sn(SCN)F", "space_group": "Pnma", "property": "band gap", "method": {"name": "HSE06, without phonons or spin–orbit coupling, but for the values that name the coupling", "program": "dft", "known_error": "In our tests on 150 semiconductors to which it gave 1 to 4 eV, HSE06 missed the measured gap by 0.3 eV on average, and was up to about 1 eV too narrow in ionic ones."}, "notes": ["HSE06's band edges were sought on its k-mesh, at points where the ground state's bands lie at or near their edges, and where its own levels pointed to a narrower gap. So a place that symmetry doesn't fix is usually taken from those bands, and is only rough.", "The change that spin–orbit coupling makes to the gap is from HSE06 made self-consistent with it.", "Coordinates of k are in the reciprocal axes of the conventional cell."], "structure": {"cell": {"a": 7.601, "b": 4.292, "c": 11.903}, "sites": [["Sn", "4c", 0.1329, 0.25, 0.1013], ["C", "4c", 0.4314, 0.25, 0.8929], ["N", "4c", 0.3145, 0.25, 0.9575], ["S", "4c", 0.0862, 0.25, 0.7002], ["F", "4c", 0.4215, 0.25, 0.5272]], "relaxed_in": "r²SCAN+rVV10", "starting_structure": "a calculated one from the Materials Project"}, "values": {"band_gap_eV": 3.56, "gap_type": "indirect", "valence_top_at": "Γ", "conduction_bottom_at": "near k = (0.44, 0.4, 0.06)", "least_direct_gap_eV": 3.83, "least_direct_gap_at": "Γ", "band_gap_with_spin_orbit_eV": 3.53, "least_direct_gap_with_spin_orbit_eV": 3.81}, "ground_state": {"method": "r²SCAN+rVV10", "program": "dft", "energy_above_hull_meV_per_atom": 246, "band_gap_eV": 2.96, "band_gap_with_spin_orbit_eV": 2.94, "magnetic_order": "none"}, "run_times": {"this_property": ["HSE06 single point with band energies, 2 runs (20 atoms): 20 s (18 k-points, bands at 1 k-point) and 57 s (30 k-points, bands at 9 k-points) on 16 vCPUs (AMD EPYC).", "HSE06+SOC single point with band energies (20 atoms, 18 k-points, bands at 1 k-point): 89 s on 32 vCPUs (AMD EPYC).", "Together these used 68 vCPU-minutes."]}}